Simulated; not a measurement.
{"formula": "SrVO2(PO4)", "space_group": "P2_1/c", "property": "surface energy and band edges", "of": {"face": "(1 0 0)", "termination": "O, with O at 0.18 Å and VP at 0.94 Å beneath it as cut"}, "method": {"name": "r²SCAN on a slab, with HSE06 for the band edges that are marked so", "program": "dft", "known_error": "In our tests on ten faces, ionisation energies were on average 0.4 eV off in HSE06 and 0.8 in r²SCAN, and up to 1.1 and 1.7 too low (MgO), and seven faces' affinities 0.3 and 0.4 eV off on average, and up to 0.9 and 1.2; the surface energy is untested."}, "notes": ["The band edges are the crystal's own, and leave out the face's states in the gap.", "The cut isn't flat, but goes round some atoms.", "The cut breaks 9.6 V–O (1.96 to 2.18 Å) and 4.8 Sr–O (2.63 Å) bonds per nm², besides 4.8 Sr–O (3.24 Å) contacts, for the two new faces together.", "The slab is bare and stoichiometric. A learned potential (PET-OMat) chose its cut and starting positions, from which r²SCAN relaxed it, with its middle held. A reconstruction may have been missed.", "The remaining notes are on the crystal's structure and ground state.", "In our tests on thirteen oxides of pentavalent V, the gap in r²SCAN was from 13% narrower than the measured one to 30% wider, and more often wider."], "structure": {"cell": {"a": 5.492, "b": 9.799, "c": 8.493, "beta": 91.08}, "sites": [["Sr", "4e", 0.1468, 0.1875, 0.425], ["V", "4e", 0.338, 0.59, 0.4116], ["P", "4e", 0.3362, 0.608, 0.7851], ["O", "4e", 0.0819, 0.6349, 0.3293], ["O", "4e", 0.1185, 0.5781, 0.8851], ["O", "4e", 0.257, 0.6617, 0.6182], ["O", "4e", 0.3106, 0.0735, 0.9672], ["O", "4e", 0.4739, 0.0311, 0.2702], ["O", "4e", 0.4924, 0.2169, 0.6411]], "relaxed_in": "r²SCAN", "starting_structure": "a measured one from the Crystallography Open Database", "slab": {"atoms": 108, "thickness_A": 16.5, "surface_cell": {"a": 8.49, "b": 9.8, "gamma": 90.0}}}, "values": {"surface_energy_J_per_m2": 0.64, "ionisation_energy_eV": 8.55, "electron_affinity_eV": 5.77, "ionisation_energy_hse06_eV": 9.38, "electron_affinity_hse06_eV": 5.3, "gap_at_face_eV": 2.29, "filled_surface_states_above_valence_top_eV": 0.5, "tensile_surface_stress_averaged_over_directions_N_per_m": 0.7, "outer_atoms_move_out_from_slab_middle_A": {"O": -0.19}}, "ground_state": {"method": "r²SCAN", "program": "dft", "energy_above_hull_meV_per_atom": 0, "magnetic_order": "none"}, "run_times": {"this_property": ["The learned potential PET-OMat, first guess at the structure, which DFT may not use (36 atoms): 15 s on 4 vCPUs (AMD EPYC).", "The learned potential PET-OMat, screening and relaxations of candidate slabs, 5 runs: from 2.2 min (at most 128 atoms, 1 face) to 24 min (at most 128 atoms, 12 faces) on 16 vCPUs (AMD EPYC), summing to 43 min.", "r²SCAN relaxation in a fixed cell, 6 runs (cell with vacuum): from 31 s (72 atoms, 6 k-points, 8 steps) to 70 s (108 atoms, 6 k-points, 7 steps) on 16 vCPUs (AMD EPYC), summing to 5.2 min.", "r²SCAN single point, 12 runs: from 10 s (36 atoms, 36 k-points) to 64 s (108 atoms, 12 k-points, cell with vacuum) on 16 vCPUs (AMD EPYC), summing to 5.5 min.", "r²SCAN single point with band energies, 3 runs (108 atoms, cell with vacuum): from 78 s (9 k-points, bands at 14 k-points) to 3.1 min (12 k-points, bands at 29 k-points) on 16 vCPUs, summing to 6.3 min.", "r²SCAN single point with band energies, 2 runs (36 atoms, bands at 1 k-point): 24 s (24 k-points) and 24 s (16 k-points) on 4 vCPUs (AMD EPYC).", "HSE06 single point, 4 runs: from 38 s (36 atoms, 24 k-points) to 2.2 min (72 atoms, 6 k-points, cell with vacuum) on 16 vCPUs (AMD EPYC), summing to 6.3 min.", "Together these used 18 vCPU-hours.", "These runs were for 3 cuts of its faces together."]}}